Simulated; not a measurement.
{"material": "amorphous SiO₂/largely crystalline HfO₂ with an oxide layer of 75% Ge and 25% Gd", "family": "dipole layers between amorphous silica and largely crystalline hafnia", "design": {"dopant": "Gd", "codopant": "Ge", "share": 75}, "added_cations_1e14_per_cm2": {"Gd": 1.81, "Ge": 5.44}, "method": "Learned potentials made this structure. NEP89 quenched the two films, and PET-MAD relaxed them, and then, with every mass set to 25 u, melted the middle of the stack at 5000 K, held it at 3200 K for 4.5 ps, cooled it to 1400 K in 9 ps and then to 100 K, and relaxed it. r²SCAN in VASP at 420 eV (PAW, Γ point, dipole correction) then relaxed it for up to 12 steps, towards 0.12 eV/Å. Atoms tagged 0 stayed where the potentials put them, and those tagged 2 moved as one body. A threshold shift is the vacuum step of a blank, which is the same stack with a layer of HfO₂, less this stack's. The learned potential is poor for open 4f shells, so it melted Y in place of Gd, and only the DFT relaxation tells the two apart. There Gd is trivalent, with its 4f electrons held in the core, so their levels are left out of the gap. Our DFT code has no PAW file of Eu, Gd or Yb with 4f in the core, so VASP calculated these cells. The undoped ones are our DFT code's.", "check_against_measurements": "This method missed its check: for six elements, differences between mean shifts were 0.32 V off, where 0.25 was allowed and predicting no change gives 0.44. That supports a large change's direction, and not its size. The other quantities are unchecked. Measured with Gd alone, in other stacks: about −0.35 V from a cap of unknown dose, though +0.11 V without the gate's silicon overlayer (Caraveo-Frescas et al., Applied Physics Letters, 2012). No measured shift was compared for Ge.", "limits": "There is no silicon channel, gate metal or fixed charge, and the layer was put at the interface by hand. The potentials have no explicit long-range electrostatics. PET-MAD's energies favour large dipoles more than r²SCAN's do, so it probably exaggerates differences between layers. The slab's free faces can set its gap. The melt's height is fixed by an assumed volume for each oxide, which the added thickness mostly repeats.", "note": "This is one small glass. Its step scatters from glass to glass by 0.6 to 1.2 V, depending on the layer, so only the mean of many is a prediction. A state's shares are of its weight inside VASP's PAW spheres, and another division would give other shares.", "zero_of_the_shifts": "The blank only adds HfO₂ to HfO₂, which should shift nothing, yet its vacuum step lies 0.26 ± 0.05 V from that of the stack with no layer, for an unknown cause. So the zero of these shifts is unsure by about that much, and those from the blank were mostly more negative than the measured ones. This layer's mean shift is negative from the blank and positive from the stack with no layer, so the calculation doesn't show which way it moves a threshold.", "threshold_shift_of_all_cells_V": {"mean": -0.176, "standard_error": 0.08, "cells": 125, "mean_from_the_stack_with_no_layer": 0.092}, "r2SCAN": {"vacuum_step_hafnia_less_silica_eV": -1.975, "slab_gap_eV": 4.13, "highest_filled_state_shares": {"O": 0.98, "Si": 0.01, "Hf": 0.01, "Ge": 0.0, "Gd": 0.01}, "lowest_empty_state_shares": {"O": 0.15, "Si": 0.0, "Hf": 0.83, "Ge": 0.01, "Gd": 0.0}, "threshold_shift_V": 0.349, "largest_force_left_eV_per_angstrom": 0.182, "dopants": {"Gd": {"effective_coordination_number": 6.26, "oxygen_bond_angstrom": 2.372, "share_of_its_oxygens_on_Si": 0.38, "share_of_its_oxygens_on_Hf": 0.69}, "Ge": {"effective_coordination_number": 4.32, "oxygen_bond_angstrom": 1.791, "share_of_its_oxygens_on_Si": 0.32, "share_of_its_oxygens_on_Hf": 0.68}}, "Si_O_Si_bridges": 41, "oxygens_on_one_Si": 14, "O_O_bonds": 0}, "structure_from_the_learned_potentials": {"cell_angstrom": [10.5, 10.5, 29.0], "elements": "O Si O O O O O O O O O O O Si Si Si O O Si Si O O O O Si Si O Si Si O Si O Si O O O O Si O Si Si O O O Si O O O O O Si O O O O O O O Si O Si O Si O O Si Si Si Si O O O O Hf O O O Hf O O O Hf O O Hf O O Hf Hf O O Hf O O O O Hf O O O O Hf Hf O Hf O Hf Hf O Hf O O O Hf O O Hf O O Hf O O O Hf Hf O Hf O O O O Hf Hf O O Hf O O O O O Hf O O Ge O O Ge O O Ge O O Gd Ge O O O O Ge O O O Ge O Gd O", "tags": "10011000111011110011001000001110011011000111110101101001111000011100110012112122211122112221111112212122222121121222112122112111221221122111222111111111111111111111111", "positions_angstrom": [[9.005, 7.206, 12.41], [8.002, 7.991, 6.007], [7.133, 3.147, 7.378], [7.924, 6.539, 9.348], [1.428, 5.023, 10.48], [8.863, 3.274, 5.47], [6.727, 7.056, 5.621], [1.797, 2.548, 8.457], [10.193, 4.753, 12.582], [4.87, 5.166, 12.75], [3.224, 6.647, 10.963], [3.029, 1.208, 6.543], [9.621, 9.738, 12.135], [5.64, 9.725, 12.194], [3.953, 1.891, 14.819], [4.922, 5.937, 14.145], [7.755, 9.486, 5.346], [6.931, 1.698, 5.122], [5.252, 4.478, 11.344], [2.261, 7.969, 11.113], [6.109, 5.636, 7.754], [7.339, 0.576, 7.482], [10.441, 3.159, 10.439], [2.779, 5.827, 8.359], [5.842, 5.8, 6.166], [6.678, 1.872, 8.249], [9.803, 2.257, 7.926], [6.895, 0.259, 5.923], [4.274, 8.91, 9.462], [1.877, 3.912, 17.28], [0.75, 4.039, 11.546], [10.271, 7.116, 8.139], [10.006, 3.238, 6.608], [0.68, 7.618, 11.126], [6.206, 3.227, 11.711], [5.298, 10.439, 5.925], [6.089, 5.527, 10.488], [7.039, 1.882, 11.376], [10.113, 4.796, 7.054], [2.876, 5.554, 6.759], [8.895, 7.682, 8.797], [7.091, 1.849, 9.766], [8.591, 1.694, 11.802], [4.776, 9.654, 10.819], [9.765, 8.294, 11.43], [2.148, 9.466, 18.244], [8.03, 8.326, 7.592], [3.946, 4.225, 10.381], [1.516, 6.285, 6.174], [2.518, 8.809, 12.42], [9.922, 0.77, 11.614], [4.183, 9.732, 8.091], [6.276, 0.698, 12.13], [0.881, 2.665, 5.958], [4.234, 6.1, 6.036], [9.142, 8.683, 9.992], [4.869, 4.942, 15.406], [2.685, 8.679, 9.715], [2.886, 5.41, 9.959], [3.01, 3.944, 6.566], [10.464, 6.344, 6.715], [6.355, 4.455, 5.351], [4.367, 0.51, 7.129], [1.819, 3.287, 12.514], [0.068, 0.777, 10.077], [6.324, 6.397, 9.172], [2.219, 2.569, 6.877], [7.271, 3.165, 5.766], [0.325, 2.167, 9.209], [5.325, 7.682, 9.187], [9.401, 7.14, 5.708], [5.075, 1.674, 8.031], [2.066, 6.756, 17.642], [9.27, 10.254, 23.451], [4.152, 0.971, 16.186], [5.586, 9.155, 18.775], [5.77, 8.791, 22.057], [9.371, 8.528, 19.637], [2.27, 1.014, 21.871], [2.271, 3.539, 22.059], [7.521, 1.048, 23.826], [6.251, 8.368, 15.893], [4.296, 4.084, 17.834], [2.1, 4.561, 19.709], [7.519, 7.672, 22.347], [4.018, 6.299, 23.818], [0.925, 0.923, 15.433], [6.385, 1.479, 16.191], [2.27, 10.256, 23.452], [4.021, 9.107, 23.878], [9.268, 1.008, 21.868], [6.059, 0.243, 19.918], [3.89, 0.054, 19.903], [0.532, 7.455, 20.183], [5.645, 1.249, 18.222], [6.539, 7.142, 17.346], [0.715, 2.304, 16.872], [4.02, 1.048, 23.822], [2.27, 8.789, 22.06], [7.072, 10.123, 16.429], [5.771, 6.265, 21.866], [2.232, 6.452, 19.732], [4.02, 2.424, 22.351], [9.27, 3.534, 22.062], [5.77, 5.008, 23.447], [7.517, 3.858, 23.877], [4.019, 7.675, 22.349], [5.907, 3.424, 18.966], [7.519, 9.106, 23.874], [4.058, 10.184, 17.799], [4.185, 2.809, 20.075], [0.521, 3.855, 23.877], [7.626, 7.65, 20.199], [5.771, 10.257, 23.451], [9.272, 8.786, 22.059], [0.517, 6.296, 23.827], [9.297, 1.272, 19.649], [4.035, 7.229, 20.069], [9.274, 6.258, 21.866], [1.892, 0.451, 19.902], [2.264, 6.263, 21.868], [4.021, 3.858, 23.877], [2.932, 3.15, 15.028], [2.919, 5.065, 15.946], [0.52, 7.669, 22.352], [8.75, 4.826, 15.067], [5.975, 7.06, 19.26], [8.023, 10.153, 19.655], [0.521, 9.105, 23.878], [7.52, 6.299, 23.818], [7.391, 2.172, 20.073], [2.27, 5.007, 23.45], [7.519, 2.421, 22.352], [0.084, 10.084, 20.055], [6.465, 5.163, 19.411], [0.52, 2.42, 22.351], [5.77, 3.541, 22.056], [4.332, 8.815, 16.37], [6.919, 3.298, 17.101], [0.564, 2.088, 20.221], [5.773, 1.015, 21.87], [9.27, 5.006, 23.451], [0.518, 1.046, 23.822], [9.945, 0.889, 17.756], [2.958, 3.377, 18.757], [5.113, 9.456, 13.71], [1.209, 5.624, 15.002], [1.216, 8.256, 17.252], [1.056, 8.771, 15.625], [8.096, 8.614, 14.722], [8.469, 3.501, 16.204], [5.505, 2.168, 14.54], [8.307, 1.839, 15.523], [9.539, 10.128, 15.839], [1.457, 2.053, 13.819], [3.614, 6.827, 14.528], [6.327, 6.873, 14.221], [0.295, 3.105, 14.85], [0.43, 1.129, 12.788], [7.613, 7.788, 13.262], [3.015, 1.039, 13.782], [9.976, 8.432, 17.713], [2.335, 1.681, 18.295], [10.385, 4.753, 14.316], [6.785, 8.571, 11.965], [3.018, 9.069, 14.373], [9.674, 3.5, 17.437]]}, "structure_after_r2SCAN": {"cell_angstrom": [10.5, 10.5, 29.0], "elements": "O Si O O O O O O O O O O O Si Si Si O O Si Si O O O O Si Si O Si Si O Si O Si O O O O Si O Si Si O O O Si O O O O O Si O O O O O O O Si O Si O Si O O Si Si Si Si O O O O Hf O O O Hf O O O Hf O O Hf O O Hf Hf O O Hf O O O O Hf O O O O Hf Hf O Hf O Hf Hf O Hf O O O Hf O O Hf O O Hf O O O Hf Hf O Hf O O O O Hf Hf O O Hf O O O O O Hf O O Ge O O Ge O O Ge O O Gd Ge O O O O Ge O O O Ge O Gd O", "tags": "10011000111011110011001000001110011011000111110101101001111000011100110012112122211122112221111112212122222121121222112122112111221221122111222111111111111111111111111", "positions_angstrom": [[9.075, 7.362, 12.495], [8.002, 7.991, 6.007], [7.133, 3.147, 7.378], [7.946, 6.538, 9.356], [1.411, 5.07, 10.417], [8.863, 3.274, 5.47], [6.727, 7.056, 5.621], [1.797, 2.548, 8.457], [10.104, 4.952, 12.478], [4.978, 5.445, 12.686], [3.218, 6.666, 10.962], [3.029, 1.208, 6.543], [9.735, 9.811, 12.1], [5.656, 9.827, 12.11], [3.916, 2.292, 14.585], [5.097, 6.211, 14.083], [7.755, 9.486, 5.346], [6.931, 1.698, 5.122], [5.271, 4.586, 11.355], [2.258, 7.986, 11.052], [6.109, 5.636, 7.754], [7.339, 0.576, 7.482], [10.235, 3.381, 10.268], [2.779, 5.827, 8.359], [5.842, 5.8, 6.166], [6.678, 1.872, 8.249], [9.803, 2.257, 7.926], [6.895, 0.259, 5.923], [4.28, 8.904, 9.438], [1.781, 4.575, 17.05], [0.566, 4.17, 11.423], [10.271, 7.116, 8.139], [10.006, 3.238, 6.608], [0.684, 7.621, 11.085], [6.243, 3.354, 11.722], [5.298, 10.439, 5.925], [6.083, 5.55, 10.415], [7.035, 1.999, 11.362], [10.113, 4.796, 7.054], [2.876, 5.554, 6.759], [8.895, 7.682, 8.797], [7.102, 1.921, 9.761], [8.569, 1.767, 11.835], [4.754, 9.679, 10.784], [9.813, 8.362, 11.408], [2.061, 10.249, 18.046], [8.03, 8.326, 7.592], [3.932, 4.254, 10.464], [1.516, 6.285, 6.174], [2.504, 8.907, 12.305], [9.932, 0.886, 11.751], [4.183, 9.732, 8.091], [6.216, 0.821, 12.055], [0.881, 2.665, 5.958], [4.234, 6.1, 6.036], [9.14, 8.708, 9.983], [4.968, 5.11, 15.236], [2.686, 8.656, 9.646], [2.89, 5.423, 9.957], [3.01, 3.944, 6.566], [10.464, 6.344, 6.715], [6.355, 4.455, 5.351], [4.367, 0.51, 7.129], [1.545, 3.237, 12.324], [0.203, 0.998, 10.289], [6.347, 6.428, 9.135], [2.219, 2.569, 6.877], [7.271, 3.165, 5.766], [0.309, 2.274, 9.22], [5.361, 7.716, 9.162], [9.401, 7.14, 5.708], [5.075, 1.674, 8.031], [1.914, 7.549, 17.499], [9.224, 11.133, 23.204], [4.139, 1.697, 16.102], [5.564, 9.921, 18.607], [5.724, 9.67, 21.811], [9.3, 9.403, 19.448], [2.224, 1.893, 21.624], [2.224, 4.418, 21.812], [7.474, 1.927, 23.58], [6.077, 9.011, 15.599], [4.183, 4.841, 17.611], [2.014, 5.392, 19.478], [7.473, 8.551, 22.1], [3.972, 7.178, 23.572], [1.068, 1.474, 15.516], [6.314, 2.159, 16.016], [2.224, 11.135, 23.205], [3.975, 9.985, 23.632], [9.222, 1.887, 21.621], [6.014, 1.019, 19.725], [3.839, 0.792, 19.727], [0.485, 8.335, 19.974], [5.621, 1.998, 18.049], [6.276, 7.835, 17.126], [0.688, 2.887, 16.835], [3.974, 1.927, 23.575], [2.224, 9.668, 21.813], [6.88, 10.779, 16.126], [5.724, 7.144, 21.619], [2.15, 7.282, 19.506], [3.974, 3.302, 22.105], [9.224, 4.413, 21.816], [5.724, 5.887, 23.201], [7.471, 4.737, 23.63], [3.972, 8.554, 22.102], [5.844, 4.21, 18.754], [7.473, 9.985, 23.627], [4.008, 10.873, 17.646], [4.116, 3.625, 19.882], [0.475, 4.734, 23.63], [7.561, 8.495, 19.969], [5.725, 11.136, 23.204], [9.225, 9.664, 21.812], [0.471, 7.175, 23.58], [9.243, 2.167, 19.368], [3.967, 8.04, 19.833], [9.227, 7.137, 21.62], [1.843, 1.21, 19.728], [2.218, 7.142, 21.622], [3.974, 4.737, 23.63], [2.891, 3.575, 14.697], [3.024, 5.416, 15.682], [0.473, 8.548, 22.106], [8.896, 5.456, 15.104], [5.902, 7.836, 19.064], [7.976, 11.026, 19.46], [0.474, 9.984, 23.632], [7.473, 7.178, 23.572], [7.333, 3.042, 19.859], [2.223, 5.886, 23.204], [7.473, 3.3, 22.106], [0.031, 10.926, 19.888], [6.409, 5.935, 19.201], [0.474, 3.299, 22.104], [5.724, 4.419, 21.81], [4.199, 9.51, 16.221], [6.855, 4.022, 16.936], [0.527, 2.914, 19.961], [5.726, 1.893, 21.623], [9.224, 5.885, 23.204], [0.472, 1.925, 23.576], [9.901, 1.466, 17.573], [2.86, 4.162, 18.593], [5.122, 9.589, 13.638], [1.361, 6.071, 14.628], [1.075, 9.029, 17.113], [0.9, 9.349, 15.422], [8.031, 9.14, 14.591], [8.473, 4.127, 16.198], [5.466, 2.497, 14.238], [8.268, 2.504, 15.442], [9.466, 10.795, 15.519], [1.35, 2.329, 13.859], [3.823, 7.152, 14.547], [6.453, 7.16, 14.203], [0.244, 3.574, 14.828], [0.128, 1.208, 13.198], [7.695, 8.065, 13.261], [2.95, 1.304, 13.71], [9.84, 9.188, 17.538], [2.33, 2.42, 18.154], [10.431, 5.213, 14.187], [6.852, 8.731, 11.899], [2.892, 9.36, 14.266], [9.54, 3.957, 17.577]]}, "run_times": ["melt and quench of 2 cells with the learned potential PET-MAD, 64 runs (167 atoms): 2,115 to 6,260 s each on 4 vCPUs (AMD EPYC, Intel Xeon).", "r²SCAN relaxation in VASP, 127 runs (167 atoms): 898 to 16,058 s each on 16 vCPUs (AMD EPYC, Intel Xeon).", "HSE06 single point in VASP, 4 runs (167 atoms): 1,691 to 2,529 s each on 16 vCPUs (AMD EPYC).", "r²SCAN relaxation in VASP, with no result as it passed its time limit: 24,004 s on 16 vCPUs (AMD EPYC)."]}